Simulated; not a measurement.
{"formula": "CuSc7S5", "space_group": "Cmcm", "property": "relaxed structure and formation energy", "method": {"name": "r²SCAN", "program": "dft", "known_error": "On compounds other than oxides and halides in our tests, it missed measured formation enthalpies by 0.06 eV per atom and volumes by 1.6% on average. Its competing phases and elements may have used any of our builds. Put on one zero, their energies agreed within 0.13 meV per atom in nine of ten, but about one magnetic run in fifty ended in another state."}, "notes": ["A learned potential took the relaxation's first steps, and DFT finished it. No distortion of lower symmetry was looked for, except any that an order of spins or orbitals brings, so the crystal may be unstable against one.", "The hull is built from a list of measured and predicted phases of these elements, in the same method. Most of those were relaxed by a learned potential and then loosely by DFT, which in a few left the potential's cell as it was.", "In our tests the cohesive energies of 22 transition metals missed by 0.4 eV per atom on average, and a compound carries its elements' errors in proportion.", "The states at the Fermi level are averaged over about 0.1 eV.", "A label such as Sc1 counts that element's sites, in the structure's order.", "The formation energy is relative to fcc Cu, hcp Sc (ferromagnetic in r²SCAN, unlike the real metal; the moments lower that metal by about 40 meV per Sc atom) and orthorhombic S₈.", "Our list of phases has no other structure of this formula, so none was compared."], "structure": {"cell": {"a": 3.646, "b": 12.012, "c": 21.9}, "sites": [["Cu", "4c", 0, 0.201, 0.25], ["Sc", "4c", 0, 0.5354, 0.25], ["Sc", "8f", 0, 0.0889, 0.112], ["Sc", "8f", 0, 0.1881, 0.6781], ["Sc", "8f", 0, 0.3625, 0.0374], ["S", "4a", 0, 0, 0], ["S", "8f", 0, 0.2763, 0.5717], ["S", "8f", 0, 0.4504, 0.1429]], "relaxed_in": "r²SCAN", "before_relaxation": {"source": "a calculated one from the Alexandria database", "space_group": "Cmcm", "cell": {"a": 3.663, "b": 12.055, "c": 21.902}, "sites": [["Cu", "4c", 0, 0.202, 0.25], ["Sc", "4c", 0, 0.5364, 0.25], ["Sc", "8f", 0, 0.0877, 0.1101], ["Sc", "8f", 0, 0.187, 0.6772], ["Sc", "8f", 0, 0.3627, 0.0373], ["S", "4a", 0, 0, 0], ["S", "8f", 0, 0.2759, 0.5716], ["S", "8f", 0, 0.4508, 0.1434]]}}, "values": {"formation_energy_eV_per_atom": -1.675, "energy_above_hull_meV_per_atom": 5, "cohesive_energy_eV_per_atom": 5.28, "band_gap_eV": 0.0, "states_at_fermi_level_per_eV_per_atom": 0.56, "unenhanced_sommerfeld_coefficient_mJ_per_K2_per_mol_of_atoms": 1.33, "density_g_per_cm3": 3.73, "volume_Å3_per_atom": 18.44, "magnetic_order": "none", "dimensions_of_bonding": 3, "is_polar": false, "nearest_neighbours_Å": {"Sc–S": 2.54, "Cu–Sc": 2.7}, "neighbours": {"Cu": "8 Sc (2 at 2.70, 4 at 2.75 and 2 at 3.31 Å)", "Sc1": "2 S at 2.56 Å, 2 Cu at 2.70 Å and 12 Sc at 3.59 to 3.68 Å", "Sc2": "5 S (2 at 2.56, 2 at 2.59 and 1 at 2.67 Å), 1 Cu at 3.31 Å and 10 Sc at 3.55 to 3.67 Å", "Sc3": "3 S (1 at 2.56 and 2 at 2.59 Å), 2 Cu at 2.75 Å and 11 Sc (1 at 3.15 and 10 at 3.55 to 3.68 Å)", "Sc4": "6 S at 2.54 to 2.60 Å and 12 Sc at 3.63 to 3.79 Å [ScS₆ octahedron]", "S1": "6 Sc (4 at 2.59 and 2 at 2.67 Å)", "S2 and S3": "6 Sc at 2.54 to 2.60 Å"}, "shortest_distances_of_other_pairs_Å": {"Cu–Cu": 3.65}, "lowest_mixture_of_other_formulas": [{"formula": "ScS", "space_group": "P6_3/mmc", "share_of_atoms": 0.769, "formation_energy_eV_per_atom": -2.123, "structure_is_by_analogy": true}, {"formula": "Sc2Cu", "space_group": "Pnma", "share_of_atoms": 0.231, "formation_energy_eV_per_atom": -0.205, "structure_is_by_analogy": true}], "energy_above_that_mixture_meV_per_atom": 5}, "notes_on_the_results": {"notes": ["Through its 2 to 6 S, each Sc shares edges with 0 to 12 Sc, and corners with 6 to 10 Sc (Sc–S–Sc 87 to 180°). That count leaves out Cu.", "The relaxed crystal is itself among the listed phases, one from Alexandria.", "No lower state came from starting with parallel or opposed spins."]}, "run_times": {"relaxation_and_ground_state": ["The learned potential PET-MAD, first guess at the structure, which DFT may not use (26 atoms): 9 s on 4 vCPUs (Intel Xeon).", "r²SCAN single point, 17 runs: from 11 s (26 atoms, 40 k-points, spin-polarised) to 1.7 min (52 atoms, 40 k-points, spin-polarised, light settings) on 16 vCPUs, summing to 10 min.", "r²SCAN relaxation (26 atoms, 80 k-points, 5 steps): 41 s on 16 vCPUs (Intel Xeon).", "r²SCAN single point with band energies (26 atoms, 96 k-points, bands at 101 k-points): 72 s on 16 vCPUs (Intel Xeon).", "Together these used 3.2 vCPU-hours."]}}